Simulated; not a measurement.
{"formula": "Cs2TlBi", "space_group": "P2_1/m", "property": "electric field gradients and quadrupole couplings", "method": {"name": "r²SCAN+rVV10", "program": "dft", "known_error": "In our tests on 74 crystals, 83 quadrupole couplings of various elements lay typically 10% from the measured ones, and within 25% four times in five, though small ones can be far off."}, "notes": ["The gradients are for atoms at rest. Vzz is the tensor's principal value of largest size. A coupling is the size of eQVzz/h, for the isotope's tabulated quadrupole moment Q (Stone, IAEA, INDC(NDS)-0833, 2021, and for Bi arXiv:2503.19488). A site's number counts its element's sites in the structure's order. The gradients are calculated with harder PAW data than usual, which can change the gradients at elements other than Bi by about a tenth.", "Spin–orbit coupling is left out, which can move the gradients at and beside Tl and Bi. In our tests it moved some heavy elements' by next to nothing, and Bi's in Bi₂Se₃ by over half.", "The remaining notes are on the crystal's structure and ground state.", "The ground state's two gaps alone don't show whether spin–orbit coupling has inverted the bands.", "Without spin–orbit coupling, the gap in r²SCAN+rVV10 of a compound of Pb, Bi or Po can be far wider than the real one, as it is in PbTe and Bi₂Te₃.", "With spin–orbit coupling a gap in r²SCAN+rVV10 is usually too narrow, unless the bands are inverted, so it needn't be nearer the real one than the gap without."], "structure": {"cell": {"a": 7.804, "b": 4.845, "c": 11.15, "beta": 109.35}, "sites": [["Cs", "2e", 0.2188, 0.25, 0.4272], ["Cs", "2e", 0.7275, 0.25, 0.9244], ["Tl", "2e", 0.6496, 0.25, 0.2817], ["Bi", "2e", 0.1539, 0.25, 0.7819]], "relaxed_in": "r²SCAN+rVV10", "starting_structure": "a calculated one from the Alexandria database"}, "values": {"sites": {"Cs1": {"Vzz_1e21_V_per_m2": 4.31, "asymmetry": 0.62, "isotope": "133Cs", "quadrupole_coupling_size_MHz": 0.357, "highest_NQR_line_MHz": 0.074}, "Cs2": {"Vzz_1e21_V_per_m2": 4.94, "asymmetry": 0.21, "isotope": "133Cs", "quadrupole_coupling_size_MHz": 0.41, "highest_NQR_line_MHz": 0.087}, "Tl": {"Vzz_1e21_V_per_m2": 68.4, "asymmetry": 0.24}, "Bi": {"Vzz_1e21_V_per_m2": 20.3, "asymmetry": 0.46, "Vzz_axis": "along b", "isotope": "209Bi", "quadrupole_coupling_size_MHz": 208, "highest_NQR_line_MHz": 34.0}}}, "ground_state": {"method": "r²SCAN+rVV10", "program": "dft", "energy_above_hull_meV_per_atom": 33, "magnetic_order": "none"}, "notes_on_the_results": {"notes": ["By Löwdin's projections, Bi's p orbital along the axis of Vzz holds 1.09 electrons, and the two across it 1.26 each on average. These counts move charge from anions to cations, so they compare only between sites with like neighbours, and to about 0.03 electron. In our tests an imbalance of under 0.2 electron followed the gradient poorly.", "The remaining notes are on the crystal's structure and ground state.", "The crystal lies 33 meV per atom above another structure of this formula, one built by analogy with a form of K₂SnBi, in space group Pbcm."]}, "run_times": {"this_property": ["r²SCAN+rVV10 single point with electric field gradients (8 atoms, 96 k-points, 800 eV cutoff): 2.0 min on 4 vCPUs (Intel Xeon).", "r²SCAN+rVV10 single point (8 atoms, 96 k-points): 47 s on 4 vCPUs (Intel Xeon).", "Together these used 11 vCPU-minutes."]}}